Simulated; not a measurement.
{"formula": "Zn3BeTe4", "space_group": "P-43m", "property": "point defect", "of": {"defect": "Pm on Zn's site"}, "method": {"name": "r²SCAN+rVV10 supercell at one k-point, searched from several starting structures in PBEsol, corrected for its size, and set against HSE06's band edges, with the 4f electrons of Pm held in the core, as many as Pm³⁺ has", "program": "VASP 6.6.1, with our DFT code for the band edges and the permittivity, and pydefect 0.10.1 for the correction", "known_error": "This sort of defect wasn't checked systematically, but donors' levels deeper than 0.1 eV were 0.4 eV from measured ones on average, and anion vacancies' 0.6 eV; any level at which the 4f shell of Pm gains or loses an electron is missing, and so is any charge that needs one; formation energies were 0.5 eV off for Schottky and Frenkel pairs, nearly all in halides, and a like calculation of neutral oxygen vacancies was 0.8 eV off."}, "notes": ["Charges from +1 to −3 were calculated, in a supercell of 48 atoms whose images lie 10.3 Å apart. There, at one mean-value k-point, away from Γ, VASP relaxed 21 defect structures with PBEsol, and then, with r²SCAN+rVV10, the best at each charge that the defect held. A relaxation stops, often at its first step in the second functional, once it is predicted to gain under 4 meV more in the first or 8 meV in the second, and that gain is counted. One that runs out of steps may have up to 50 meV left. The size correction (after Kumagai and Oba) uses a static permittivity of 9.8.", "This Pm has its usual valence at a charge of +1, so at −1 and −2 the last electrons may be trapped on the host's atoms beside it. Only the nearest neighbours are listed, so longer bonds may be left out.", "The remaining notes are on the crystal's structure and ground state.", "The gap in r²SCAN+rVV10 is typically 20 to 30% too narrow, by our tests.", "With spin–orbit coupling a gap in r²SCAN+rVV10 is usually too narrow, so it needn't be nearer the real one than the gap without."], "caution": "Some of these results are doubtful; see the notes after them.", "structure": {"cell": {"a": 5.972}, "sites": [["Zn", "3c", 0, 0.5, 0.5], ["Be", "1a", 0, 0, 0], ["Te", "4e", 0.2393, 0.2393, 0.2393]], "relaxed_in": "r²SCAN+rVV10", "starting_structure": "a calculated one, made by putting other elements into a structure from the Materials Project or the Crystallography Open Database and relaxing it with the learned potential PET-OMat"}, "values": {"stable_charges": null, "transition_levels": null, "formation_energy_with_fermi_level_at_valence_band_top_eV": null, "formation_energy_with_fermi_level_in_mid_gap_eV": null}, "ground_state": {"method": "r²SCAN+rVV10", "program": "our DFT code", "energy_above_hull_meV_per_atom": 12, "magnetic_order": "none"}, "notes_on_the_results": {"notes": ["The band edges are HSE06's, by our DFT code, 2.8 eV apart. Aligned by the mean electrostatic potential, HSE06's valence-band top lies 0.26 eV below r²SCAN+rVV10's, and its conduction-band bottom 0.24 eV above r²SCAN+rVV10's, whose gap is 2.28 eV with the supercell's settings. These values leave out spin–orbit coupling, which narrows the ground state's gap by 0.28 eV. Unless it is said below, a deep level stays put while those edges move, so its depth changes by that edge's shift.", "The defect's levels aren't settled, since at a charge of −3 the whole cell rearranged. Started from the same rearrangement, the perfect supercell gains nothing that matters in PBEsol, so the rearrangement is the defect's own, and reaches too far for this cell.", "The study goes on without counting those runs of the defect, so none of the numbers below is settled. As the Fermi level rises through the gap, the defect's charge goes from +1 to −1, then −2. (+1/−1) lies 1.91 eV above the valence-band top and 0.87 eV below the conduction-band bottom. It takes more than one electron at once (negative U), and there the charge 0 lies 0.15 eV higher. (−1/−2) lies 2.64 eV above the valence-band top and 0.14 eV below the conduction-band bottom. A missing state could only deepen the donor level.", "At a charge of +1, it has 4 Te at 2.95 Å, where Zn had 4 Te at 2.63 Å. At a charge of −1, it has 4 Te at 2.98 to 3.06 Å and 2 Zn at 3.09 Å, where Zn had 4 Te at 2.63 Å, and 2 Zn atoms have moved 1.1 to 1.2 Å towards the defect's site. At a charge of −2, with one unpaired electron and 70% of the atoms' spin on one Pm, it has 4 Te at 3.00 to 3.04 Å and 2 Zn at 3.04 to 3.08 Å, where Zn had 4 Te at 2.63 Å, and 2 Zn atoms have moved 1.2 Å towards the defect's site.", "Formation energy, not settled: 2.58 eV with the Fermi level in mid-gap (1.19 eV at the valence-band top and 2.09 eV at the conduction-band bottom), under the conditions of growth that favour the defect most, with chemical potentials, counted from the elements at 0 K, of −2.95 eV for Pm and −0.15 eV for Zn, in equilibrium with elemental Be, solid BeTe from the Materials Project, solid ZnTe from the Materials Project and solid Pm₂Te₃ (structure by analogy). These energies put the crystal 12 meV per atom above its competing phases of other formulas, which is within the functional's error, so it is taken as level with them, which narrows the chemical potentials' range or fixes them.", "At a charge of −1 the defect can capture a hole from the valence-band top, which frees 1.76 eV. Its luminescence isn't settled, since its levels aren't, so these numbers are only for information. The atoms then move, by 16.2 amu^½ Å in mass-weighted distance, and give 0.82 eV to phonons, so the emission peaks at 0.94 eV. Of that relaxation, 0.04 eV is the correction for the cell's size, mostly for the ions' polarisation beyond it. The motion and its forces are only those within the cell. By the forces that set off that motion, the phonons' mean energy is 15 meV, and so the Huang–Rhys factor is 54. That makes the band 0.26 eV wide at half its height in the cold, and 0.49 eV at 300 K. The two states' parabolas cross 0.27 eV up, which is the classical barrier to capture without light. Any error in HSE06's gap passes into these energies. This capture is at the level (0/−1), 1.76 eV above the valence-band top and 1.02 eV below the conduction-band bottom. That isn't among the levels above, since the state at a charge of 0 misses being stable by 0.15 eV where it comes nearest. In that state, with one unpaired electron and 74% of the atoms' spin on one Pm, it has 4 Te at 2.99 Å, where Zn had 4 Te at 2.63 Å.", "At a charge of −3 at least one starting structure didn't settle, or rearranged the whole cell, and is left out. The 4f electrons of Pm are held in the core, so any band edge, level or trapping that they would bring is left out. That near the conduction-band bottom, and at so high a charge, (−1/−2) may not lie in the gap at all, given the error of the correction for the cell's size.", "These further numbers aren't settled. Another state at a charge of −3 isn't counted, since the whole cell rearranged. If it is counted, then by r²SCAN+rVV10's own states, at +1, 0, −1, −2 and −3, the uncounted state at a charge of −3 misses being stable by 0.70 eV."]}, "run_times": {"this_property": ["Our DFT code, r²SCAN single point, 2 runs (8 atoms): 6 s (54 k-points) and 8 s (256 k-points) on 4 vCPUs (AMD EPYC).", "Our DFT code, r²SCAN single point with band energies, 2 runs (8 atoms, 54 k-points): 5 s (bands at 4 k-points) and 8 s (bands at 19 k-points) on 4 vCPUs (AMD EPYC).", "Our DFT code, HSE06 single point (8 atoms, 54 k-points): 18 s on 16 vCPUs (AMD EPYC).", "Our DFT code, r²SCAN single point with band energies (8 atoms, 5×5×5 k-mesh, bands at 4 k-points): 9 s on 4 vCPUs (AMD EPYC).", "Our DFT code, r²SCAN DFPT Γ-point phonons, permittivity and Born charges with their ground state (8 atoms, 5×5×5 k-mesh, further k-points of its own for the field's response): 93 s on 4 vCPUs (Intel Xeon Platinum 8124M).", "pydefect, finite-size charge corrections, 30 runs: 2 to 3 s each on 4 vCPUs (Intel Xeon), summing to 64 s.", "Its runs, timed or not, include those on the perfect crystal, and any on an element, but not those behind its hull of competing phases."]}}